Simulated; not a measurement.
{"formula": "NiSb2F12", "space_group": "P-1", "property": "band gap", "method": {"name": "HSE06, without phonons or spin–orbit coupling, but for the values that name the coupling", "program": "dft", "known_error": "In our tests on 44 magnetic insulators of 3d metals, HSE06 missed the measured gap, mostly an edge of absorption, by 0.7 eV on average, and was usually too wide."}, "notes": ["Whether the gap is direct is judged in the zone of the magnetic cell, which is twice as large as the crystal's primitive cell and folds its bands.", "Excitations within a partly filled d shell can absorb light far below this gap.", "That is with the moments along c, and is only an estimate, since a magnet's band edges may be other states in the two methods.", "The remaining notes are on the crystal's structure and ground state.", "r²SCAN+U+rVV10 can choose the wrong magnetic order, or give one to a crystal that really has none."], "structure": {"cell": {"a": 4.903, "b": 5.337, "c": 8.485, "alpha": 74.49, "beta": 89.78, "gamma": 62.97}, "sites": [["Ni", "1a", 0, 0, 0], ["Sb", "2i", 0.2624, 0.511, 0.7343], ["F", "2i", -0.0019, 0.7331, 0.8727], ["F", "2i", 0.0371, 0.2588, 0.4479], ["F", "2i", 0.0665, 0.2615, 0.8018], ["F", "2i", 0.4585, 0.7454, 0.0594], ["F", "2i", 0.4545, 0.7465, 0.7143], ["F", "2i", 0.4595, 0.7462, 0.3692]], "relaxed_in": "r²SCAN+U+rVV10 (U = 2.4 eV on Ni)", "starting_structure": "a guess, made by putting other elements into another crystal's structure, and relaxing or resizing it with learned potentials"}, "values": {"band_gap_eV": 5.84, "gap_type": "direct", "least_direct_gap_eV": 5.84, "band_gap_with_spin_orbit_eV": 5.83, "sizes_of_the_largest_moments_within_atomic_spheres_μB": {"Ni": 1.78}}, "ground_state": {"method": "r²SCAN+U+rVV10", "program": "dft", "energy_above_hull_meV_per_atom": 0, "band_gap_eV": 4.84, "band_gap_with_spin_orbit_eV": 4.83, "magnetic_order": "antiferromagnetic"}, "notes_on_the_results": {"notes": ["The gap with spin–orbit coupling is HSE06's, less the 0.01 eV that the coupling takes from the gap in r²SCAN+U+rVV10 on this structure."]}, "run_times": {"this_property": ["HSE06 single point with band energies (30 atoms, 16 k-points, bands at 6 k-points, spin-polarised): 64 s on 16 vCPUs (AMD EPYC)."]}}